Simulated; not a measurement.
{"formula": "TaCoPd2", "space_group": "Amm2", "property": "electric field gradients and quadrupole couplings", "method": {"name": "r²SCAN", "program": "our DFT code", "known_error": "In our tests on 74 crystals, none a known magnet or with a U, 83 quadrupole couplings lay typically 10% from the measured ones, but small ones can be far off, and in four salts with nearly degenerate d orbitals Fe's Mössbauer splittings were mostly 1.6 to 3 times too large."}, "notes": ["The gradients are for atoms at rest. Vzz is the tensor's principal value of largest size. A coupling is the size of eQVzz/h, for the isotope's tabulated quadrupole moment Q (Stone, IAEA, INDC(NDS)-0833, 2021). A site's number counts its element's sites in the structure's order.", "Spin–orbit coupling is left out, which can move the gradients at and beside Ta. In our tests it moved some heavy elements' by next to nothing, and Bi's in Bi₂Se₃ by over half.", "The remaining notes are on the crystal's structure and ground state.", "r²SCAN puts the magnetic metals Cr, Fe and Co too low in energy beside many of their compounds, so one that has been made can seem unstable, most of all where that element is among its competing phases.", "r²SCAN can give a metal moments that are too large, or that the real one lacks, and can choose the wrong order."], "caution": "Some of these results are doubtful; see the notes after them.", "values": {"sites": {"Ta1": {"Vzz_1e21_V_per_m2": -9.99, "asymmetry": 0.53, "isotope": "181Ta", "quadrupole_coupling_size_MHz": 766, "highest_NQR_line_MHz": 159}, "Ta2": {"Vzz_1e21_V_per_m2": -13.9, "asymmetry": 0.24, "isotope": "181Ta", "quadrupole_coupling_size_MHz": 1063, "highest_NQR_line_MHz": 226}, "Co": {"Vzz_1e21_V_per_m2": 2.97, "asymmetry": 0.72, "Vzz_axis": "towards a neighbouring Ta", "isotope": "59Co", "quadrupole_coupling_size_MHz": 30.1, "highest_NQR_line_MHz": 6.11}, "Pd1": {"Vzz_1e21_V_per_m2": 6.63, "asymmetry": 0.47, "isotope": "105Pd", "quadrupole_coupling_size_MHz": 106, "highest_NQR_line_MHz": 30.5}, "Pd2": {"Vzz_1e21_V_per_m2": 4.85, "asymmetry": 0.9, "isotope": "105Pd", "quadrupole_coupling_size_MHz": 77.4, "highest_NQR_line_MHz": 20.8}, "Pd3": {"Vzz_1e21_V_per_m2": 4.8, "asymmetry": 0.42, "isotope": "105Pd", "quadrupole_coupling_size_MHz": 76.5, "highest_NQR_line_MHz": 22.2}}}, "structure": {"cell": {"a": 4.45, "b": 5.451, "c": 9.444}, "sites": [["Ta", "2a", 0, 0, 0], ["Ta", "2b", 0.5, 0, 0.3297], ["Co", "4d", 0, 0.2528, 0.2479], ["Pd", "2a", 0, 0, 0.4963], ["Pd", "2b", 0.5, 0, 0.8309], ["Pd", "4e", 0.5, 0.2509, 0.5869]], "relaxed_in": "r²SCAN", "starting_structure": "a guess, made by putting other elements into another crystal's structure, and relaxing or resizing it with learned potentials"}, "ground_state": {"method": "r²SCAN", "program": "our DFT code", "energy_above_hull_meV_per_atom": 108, "magnetic_order": "antiferromagnetic"}, "notes_on_the_results": {"notes": ["By Löwdin's projections, Co's d orbitals hold 7.79 electrons, and dxy + dx²−y² − (dxz + dyz)/2 − dz² is +0.05, with z along the axis of Vzz. These counts move charge from anions to cations, so they compare only between sites with like neighbours, and to about 0.03 electron. A positive imbalance makes Vzz more positive, but uneven p orbitals, which aren't counted, often outweigh it.", "The gradient at Pd1, Pd2 and Pd3 is what is left of large parts that cancel. In our repeats of gradients over 0.3 × 10²¹ V/m² that passed our other checks, our DFT code's and VASP's sizes differed by over a quarter at 3 of 36 sites of Pd and 12 of 55 of Pt.", "At Ta1, Ta2, Pd1, Pd2 and Pd3, a coarser mesh of k-points may change the gradient by up to a quarter, or by 0.04 × 10²¹ V/m² where it is small.", "The gradients are those of the magnetic state, whose order, uneven filling of the orbitals or slight distortion can give a site a gradient or an asymmetry that the structure's symmetry forbids. Where it makes a site's atoms differ, the largest is given. Vzz runs from +2.27 to +2.97 at Co and from +4.21 to +4.80 at Pd3. An NQR line leaves out the hyperfine field of that order, which would split it.", "Where the asymmetry is near 1, Vzz's sign and axis say little."]}, "run_times": {"this_property": ["Our DFT code, r²SCAN single point with electric field gradients, 2 runs (16 atoms, spin-polarised): 91 s (392 k-points) and 2.8 min (800 k-points) on 16 vCPUs (AMD EPYC).", "Our DFT code, r²SCAN single point (16 atoms, 384 k-points, spin-polarised): 2.5 min on 16 vCPUs (Intel Xeon).", "Together these used 1.8 vCPU-hours."]}}